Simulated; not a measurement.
{"title": "Be (adatom) + Al (top layer) → Be (top layer) + Al (adatom), on AlN(10-10), with its path", "sort": "an adatom's exchange into the top layer", "process": "epitaxy on AlN from the vapour, or its doping, pretreatment or contamination", "equation": "Be (adatom) + Al (top layer) → Be (top layer) + Al (adatom)", "surface": "AlN(10-10): the unreconstructed m-plane. It is clean. Before the step it holds one adatom, in the lowest place that was found outside the top layer. The displaced atom ends wherever the lowest path that was found leaves it, which needn't be its own lowest place.", "series": [{"series": "an adatom's exchange into the top layer, as the dopant changes (its sublattice: cation sites; crystal: AlN; face: (10-10); cover: none)", "what_changes": "the dopant", "here": "Be"}, {"series": "an adatom's exchange into the top layer, as the crystal changes (dopant: Be; its sublattice: cation sites; face: (10-10); cover: none)", "what_changes": "the crystal", "here": "AlN"}, {"series": "an adatom's exchange into the top layer, as the face changes (dopant: Be; its sublattice: cation sites; crystal: AlN; cover: none)", "what_changes": "the face", "here": "(10-10)"}], "method": {"slab": "The slab has 6 atomic layers, and was built at the bulk's r²SCAN+rVV10 lattice constants. Its lowest two layers are held, as is the underside's ending of H. The top's reconstruction and cover were chosen, and weren't tested against others. For this record DFT relaxed all but the 48 held atoms of the slab's 113 (Al₄₈BeN₄₈H₁₆), in a periodic cell of 12.42 by 9.95 Å at 90° (1.23 nm²) that is 22.5 Å high.", "dft": "Plane-wave PAW DFT in our DFT code, with a cutoff of 510 eV (around which the plane waves fade out), a 2×2 mesh of k-points shifted from Γ by 0.5 and 0.5 of a step, Gaussian smearing of 0.02 eV and a dipole correction. Structures were converged on r²SCAN+rVV10's own forces, to 0.03 eV/Å unless a doubt says otherwise, by our optimiser, in which a learned potential only chooses the next point. Each energy is then a single point with a search for lower electronic states, magnetic ones included. The values in HSE06-D3(BJ), rev-vdW-DF2, RPBE and ωB97M-V are such single points on r²SCAN+rVV10's structures, and not those methods' own minima or saddles. RPBE has no dispersion term, so can put a state that dispersion binds, as it does a large adsorbed molecule, far too high.", "search": "Paths were searched with the potential PET-MAD (PET-MAD-S 1.6, learned from r²SCAN without spin), with D3(BJ) added. It relaxed 32 chains of images to 8 given ends, and found 32 paths, repeats included. 3 of the lowest paths were then tried in DFT. The record gives one that runs downhill from the gas if there is one, and otherwise the lowest, preferring those without side reactions. Each saddle has a negative curvature in DFT, and was followed down on both sides. A lower path, or another reaction altogether, may exist.", "zero_point_terms": "They are harmonic, from the vibrations of 6 atoms at and around the reacting bonds, with all the others held. Each is for r²SCAN+rVV10's own states, and needn't suit a method whose value is between others.", "warnings": "The optimiser's points go through the program's interface for dynamics, which can warn of a trajectory's energy whenever the search jumps to an unrelated structure. A real change of electronic state at a given structure shows against its single point, and is then listed as a doubt."}, "known_errors": ["This sort of step hasn't been checked against measurements. Where 17 of our saddles' energies from the gas were set against experiments, mostly for small molecules on silicon and metals, r²SCAN+rVV10 was off by 0.38 eV on average (70% of their mean size), and too low in 16. On the same structures the error was 0.30 eV (55%) in rev-vdW-DF2, 0.28 eV (51%) in RPBE.", "In 94 random steps of this kind, a second search with two to four times the tries found a path more than 0.1 eV lower, or one with no barrier, in 6, where barriers averaged 1.0 eV. Six slower ones hadn't ended, and neither search can find a mechanism that wasn't among its routes.", "On our structures, mostly of non-metals, VASP's single points repeated 133 of r²SCAN+rVV10's barriers to 0.008 eV on average (1% of their mean size), and 159 reaction energies to 0.012 eV (1%). A finer k-mesh moved such values by under 0.01 eV on average (under 1%), and by 0.17 eV at most.", "Energies are electronic ones, extrapolated to no smearing, with no zero-point, thermal or entropy terms and no spin–orbit coupling. They hold for this slab and coverage, and the slab's size wasn't varied for this case."], "reacting_bonds": {"site_and_mechanism": "the Be adatom takes a top Al atom's place, and pushes it out onto the surface"}, "outcome": "Two saddles were found on the path.", "values": [{"quantity": "barrier", "definition": "The energy of saddle 1 less that of the surface before the step. It's the path's largest rise from a minimum to a later saddle.", "eV": {"r²SCAN+rVV10": 1.18, "HSE06-D3(BJ)": 1.12, "rev-vdW-DF2": 1.06, "RPBE": 1.04, "ωB97M-V": 1.19}, "agreement": "The slab's 4 methods with dispersion span 0.13 eV, or 11% of r²SCAN+rVV10's value.", "zero_point_term_to_add_eV": {"r²SCAN+rVV10": -0.03}}, {"quantity": "reverse barrier", "definition": "The energy of saddle 1 less that of the path's end. It's the largest such rise on the way back from the path's end.", "eV": {"r²SCAN+rVV10": 1.7, "HSE06-D3(BJ)": 1.67, "rev-vdW-DF2": 1.82, "RPBE": 1.82, "ωB97M-V": 1.93}, "agreement": "The slab's 4 methods with dispersion span 0.26 eV, or 15% of r²SCAN+rVV10's value.", "zero_point_term_to_add_eV": {"r²SCAN+rVV10": -0.03}}, {"quantity": "reaction energy", "definition": "The energy of the path's end less that of the surface before the step. It's negative where the step releases energy. The product is the minimum in which this path ends, and may not be the lowest.", "eV": {"r²SCAN+rVV10": -0.52, "HSE06-D3(BJ)": -0.55, "rev-vdW-DF2": -0.76, "RPBE": -0.78, "ωB97M-V": -0.74}, "agreement": "The slab's 4 methods with dispersion agree on the sign, and span 0.24 eV, or 46% of r²SCAN+rVV10's value. RPBE, without dispersion, has the same sign as r²SCAN+rVV10.", "zero_point_term_to_add_eV": {"r²SCAN+rVV10": 0.0}}], "rate_constants": {"about": "log₁₀ of rates in s⁻¹ over one saddle at one site, by harmonic transition-state theory. Each takes its method's energies, and r²SCAN+rVV10's quantum vibrations of the atoms that the zero-point terms cover, with those under 50 cm⁻¹ raised to that. The spread is that of the methods with dispersion. It isn't the whole error, since tunnelling, other paths, anharmonic motion and the other atoms' entropy are left out. None is given where a barrier is too low for the theory, or from a molecule that the method binds by under 3kT. They haven't been checked against measurements, and aren't rates of growth or etching.", "tables": [{"of": "From the surface before the step over saddle 1.", "rates": [{"celsius": 1100, "log10_per_second": {"r²SCAN+rVV10": 8.9, "HSE06-D3(BJ)": 9.1, "rev-vdW-DF2": 9.3, "RPBE": 9.4, "ωB97M-V": 8.8}, "spread_in_decades": 0.5}, {"celsius": 1350, "log10_per_second": {"r²SCAN+rVV10": 9.5, "HSE06-D3(BJ)": 9.7, "rev-vdW-DF2": 9.9, "RPBE": 10.0, "ωB97M-V": 9.5}, "spread_in_decades": 0.4}, {"celsius": 1600, "log10_per_second": {"r²SCAN+rVV10": 10.0, "HSE06-D3(BJ)": 10.2, "rev-vdW-DF2": 10.4, "RPBE": 10.4, "ωB97M-V": 10.0}, "spread_in_decades": 0.4}]}, {"of": "Backwards from the path's end over saddle 1.", "rates": [{"celsius": 1100, "log10_per_second": {"r²SCAN+rVV10": 6.3, "HSE06-D3(BJ)": 6.5, "rev-vdW-DF2": 5.9, "RPBE": 5.9, "ωB97M-V": 5.5}, "spread_in_decades": 1.0}, {"celsius": 1350, "log10_per_second": {"r²SCAN+rVV10": 7.3, "HSE06-D3(BJ)": 7.4, "rev-vdW-DF2": 6.9, "RPBE": 6.9, "ωB97M-V": 6.6}, "spread_in_decades": 0.8}, {"celsius": 1600, "log10_per_second": {"r²SCAN+rVV10": 8.0, "HSE06-D3(BJ)": 8.1, "rev-vdW-DF2": 7.7, "RPBE": 7.7, "ωB97M-V": 7.4}, "spread_in_decades": 0.7}]}]}, "notes": ["HSE06-D3(BJ)'s values are less sure, since the program warned of saddle 2 (dispersion reference change)."], "states": {"about": "All of these are r²SCAN+rVV10's, unless a key names another method. An atom's number is its place in the cell, and a bonded neighbour is any atom within about 1.3 times the sum of the covalent radii, which at a saddle can be a mere contact. Energies count from the surface before the step, with any arriving gas far away. An imaginary wavenumber is from DFT's curvature along a direction that the optimiser's model gave, so its size is a lower limit. A slab's gap and edges are those of the whole thin slab at its k-points, surface states and underside included, so they aren't the material's own. Those points omit Γ, so they can overstate even the slab's gap, and serve only to compare states. The dipole is the whole cell's, and is positive where its positive end is on top.", "in_order": [{"state": "the surface before the step", "is": "a minimum", "energy_eV": 0.0, "bonded_neighbours_Å": {"Al11": "N15 1.82, N31 1.96, N32 1.96, Be113 2.37", "Be113": "N7 1.56, Al11 2.37, Al27 2.64, Al28 2.64"}, "bader_charges_e": {"Al11": 2.23, "Be113": 0.35}, "gap_eV": {"r²SCAN+rVV10": 2.21, "HSE06-D3(BJ)": 2.76}, "band_edges_from_the_vacuum_eV": {"r²SCAN+rVV10": {"highest_filled": -4.76, "lowest_empty": -2.55}, "HSE06-D3(BJ)": {"highest_filled": -5.05, "lowest_empty": -2.29}}, "dipole_e_Å": 0.91}, {"state": "the path's start", "is": "a minimum", "energy_eV": 0.0}, {"state": "saddle 1", "is": "a saddle", "energy_eV": 1.18, "imaginary_wavenumber_per_cm": 151, "bonded_neighbours_Å": {"Al11": "N15 1.77, N31 2.21, Be113 2.16", "Be113": "N7 1.65, N32 1.76, Al11 2.16"}, "bader_charges_e": {"Al11": 0.93, "Be113": 1.6}, "gap_eV": {"r²SCAN+rVV10": 2.17, "HSE06-D3(BJ)": 2.73}, "dipole_e_Å": 0.86, "other_bonds_since_the_reactants": "N32–Be113 formed, and Al11–N32 parted"}, {"state": "intermediate 1", "is": "a minimum", "energy_eV": 0.46, "other_bonds_since_the_reactants": "N31–Be113 and N32–Be113 formed, and Al11–N31 and Al11–N32 parted"}, {"state": "saddle 2", "is": "a saddle", "energy_eV": 0.5, "imaginary_wavenumber_per_cm": 178, "bonded_neighbours_Å": {"Al11": "N15 1.76, Be113 2.82, Al20 3.12, Al19 3.15", "Be113": "N31 1.62, N32 1.62, Al11 2.82"}, "bader_charges_e": {"Al11": 0.82, "Be113": 1.7}, "gap_eV": {"r²SCAN+rVV10": 2.77, "HSE06-D3(BJ)": 3.35}, "dipole_e_Å": 0.89, "other_bonds_since_the_reactants": "N31–Be113 and N32–Be113 formed, and N7–Be113, Al11–N31 and Al11–N32 parted"}, {"state": "the path's end", "is": "a minimum", "energy_eV": -0.52, "bonded_neighbours_Å": {"Al11": "N15 1.80, Al19 2.93, Al20 2.93, Al3 3.06", "Be113": "N31 1.68, N32 1.68, N15 1.69"}, "bader_charges_e": {"Al11": 0.88, "Be113": 1.73}, "gap_eV": {"r²SCAN+rVV10": 2.26, "HSE06-D3(BJ)": 2.98}, "dipole_e_Å": 1.03, "other_bonds_since_the_reactants": "Al3–Al11, N15–Be113, N31–Be113 and N32–Be113 formed, and N7–Be113, Al11–N31, Al11–N32 and Al11–Be113 parted"}]}, "structures": {"about": "Positions in Å of the reacting groups and the atoms that hold them, with the vacuum along +z. The slab is periodic in its plane, so two bonded atoms may be printed a cell apart. The minima and saddles are r²SCAN+rVV10's.", "the path's start": "Al3 7.76 12.46 13.54; N7 7.76 4.31 13.85; Al11 7.76 7.50 13.88; N15 7.76 9.31 13.74; Al19 6.23 9.87 12.96; Al20 9.29 9.87 12.96; Al27 6.16 4.96 12.91; Al28 9.36 4.96 12.91; N31 6.21 6.84 12.86; N32 9.30 6.84 12.86; Be113 7.76 5.40 14.96", "saddle 1": "Al3 7.77 12.57 13.53; N7 7.83 4.44 13.69; Al11 7.39 8.00 14.45; N15 7.71 9.63 13.82; Al19 6.18 9.99 12.91; Al20 9.28 9.92 12.97; Al27 6.17 5.00 12.91; Al28 9.48 4.81 12.78; N31 6.23 6.89 12.93; N32 9.31 6.68 12.93; Be113 8.14 6.02 14.07", "saddle 2": "Al3 7.76 12.59 13.51; N7 7.76 4.44 13.66; Al11 7.79 8.71 15.39; N15 7.76 9.62 13.88; Al19 6.22 9.93 12.96; Al20 9.30 9.93 12.95; Al27 6.14 4.89 12.90; Al28 9.38 4.89 12.90; N31 6.25 6.79 12.87; N32 9.27 6.79 12.87; Be113 7.76 6.66 13.45", "the path's end": "Al3 7.76 12.52 13.59; N7 7.76 4.32 13.73; Al11 7.76 10.02 15.34; N15 7.76 9.20 13.73; Al19 6.18 9.86 12.88; Al20 9.34 9.86 12.88; Al27 6.24 4.97 12.97; Al28 9.28 4.97 12.97; N31 6.29 6.87 12.88; N32 9.23 6.87 12.88; Be113 7.76 7.55 13.34"}, "run_times": ["relaxations with the learned potential PET-MAD and D3(BJ), 5 runs (113 atoms): 45 to 71 s each on 8 vCPUs (AMD EPYC, Intel Xeon).", "r²SCAN+rVV10 relaxation in our DFT code, with the learned potential PET-MAD choosing the steps, 5 runs (113 atoms): 47 to 132 s each on 16 vCPUs (AMD EPYC, Intel Xeon).", "r²SCAN+rVV10 single point in our DFT code, with a search for lower electronic states, 10 runs (113 atoms): 98 to 545 s each on 16 vCPUs (AMD EPYC, Intel Xeon, Intel Xeon 6975P-C).", "search for the step's paths with the learned potential PET-MAD and D3(BJ) (113 atoms): 2,375 s on 16 vCPUs (AMD EPYC).", "r²SCAN+rVV10 search for saddles and their ends in our DFT code, with the learned potential PET-MAD choosing the steps (113 atoms): 752 s on 16 vCPUs (AMD EPYC).", "rev-vdW-DF2 single point in our DFT code, with a search for lower electronic states (113 atoms): 49 s on 16 vCPUs (AMD EPYC).", "RPBE single point in our DFT code, with a search for lower electronic states (113 atoms): 76 s on 16 vCPUs (Intel Xeon).", "HSE06-D3(BJ) single point in our DFT code, with a search for lower electronic states (113 atoms): 753 s on 16 vCPUs (AMD EPYC 9755).", "ωB97M-V single point in our DFT code, with a search for lower electronic states (113 atoms): 2,188 s on 16 vCPUs (AMD EPYC 9755).", "rev-vdW-DF2 single points on 3 structures in our DFT code, with a search for lower electronic states (113 atoms): 126 s on 16 vCPUs (AMD EPYC).", "RPBE single points on 3 structures in our DFT code, with a search for lower electronic states (113 atoms): 181 s on 16 vCPUs (Intel Xeon 6975P-C).", "HSE06-D3(BJ) single points on 3 structures in our DFT code, with a search for lower electronic states (113 atoms): 1,290 s on 16 vCPUs (Intel Xeon 6975P-C).", "ωB97M-V single points on 3 structures in our DFT code, with a search for lower electronic states (113 atoms): 8,047 s on 16 vCPUs (AMD EPYC 9755).", "r²SCAN+rVV10 force constants by finite differences in our DFT code, 4 runs (113 atoms): 317 to 515 s each on 16 vCPUs (AMD EPYC, Intel Xeon, Intel Xeon 6975P-C)."]}